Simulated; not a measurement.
{"formula": "La4PtIn12", "space_group": "Im-3m", "property": "plasma frequency and Fermi velocity", "method": {"name": "r²SCAN", "program": "The DFT code and BoltzTraP2 26.3.1", "known_error": "In our tests on 28 metals, its plasma frequencies missed the measured ones by 13% in the median and were mostly too high, most of all in the magnets Fe and FeSn, at 1.7 and 2.6 times the measured."}, "notes": ["BoltzTraP2 interpolated the bands from 897 irreducible k-points. The sums over the Fermi surface are at 300 K, without spin–orbit coupling. The plasma frequency is Drude's, unscreened. All electrons are taken to have one mean free path λ, which isn't calculated. Correlations that make electrons heavier are left out."], "values": {"plasma_frequency_eV": 3.04, "rms_fermi_velocity_1e5_m_per_s": 5.71, "resistivity_times_mean_free_path_1e-16_ohm_m2": 32.6}, "structure": {"cell": {"a": 9.592}, "sites": [["La", "8c", 0.25, 0.25, 0.25], ["Pt", "2a", 0, 0, 0], ["In", "12d", 0.25, 0, 0.5], ["In", "12e", 0.2852, 0, 0]], "relaxed_in": "r²SCAN", "starting_structure": "a calculated one from the Alexandria database"}, "ground_state": {"method": "r²SCAN", "program": "dft", "energy_above_hull_meV_per_atom": 3, "magnetic_order": "none"}, "notes_on_the_results": {"notes": ["On their own k-mesh, these sums have 0.28 states per eV and atom at the Fermi level."]}, "run_times": {"this_property": ["r²SCAN single point with band energies (17 atoms, 5×5×5 k-mesh, bands at 16 k-points): 27 s on 4 vCPUs (AMD EPYC).", "r²SCAN single point with band energies, 10 runs (17 atoms, 5×5×5 k-mesh): from 14 s (bands at 29 k-points) to 96 s (bands at 320 k-points) on 16 vCPUs, summing to 8.5 min.", "BoltzTraP2, band interpolation and Boltzmann transport, 6 runs (17 atoms): from 3 s (7 bands, 29 irreducible k-points) to 22 s (7 bands, 897 irreducible k-points) on 4 vCPUs (AMD EPYC), summing to 53 s.", "Together these used 2.4 vCPU-hours."]}}